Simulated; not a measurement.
{"formula": "Ba3GeI2", "space_group": "Fddd", "property": "band gap under pressure", "method": {"name": "r²SCAN+rVV10, from cells of slightly less and more volume with the shape and atoms relaxed, at 0 K", "program": "dft", "known_error": "In our tests of r²SCAN on nine mostly stiff crystals without moments, the gap's dE/d ln V was on average 1.0 eV from the measured one and its dE/dP 7 meV per GPa, though a soft crystal's error per GPa can be many times that."}, "notes": ["The slopes leave out spin–orbit coupling, which can change them."], "caution": "The crystal's structure or ground state is in some doubt; see the notes after the results.", "values": {"gap_slope_with_pressure_meV_per_GPa": -84.3, "gap_slope_with_log_volume_eV": 1.87, "least_direct_gap_slope_with_log_volume_eV": 1.76, "hydrostatic_bulk_modulus_GPa": 22.2}, "structure": {"origin_choice": 2, "cell": {"a": 10.041, "b": 14.045, "c": 29.536}, "sites": [["Ba", "16e", 0.3351, 0.125, 0.125], ["Ba", "32h", 0.1101, 0.3572, 0.2157], ["Ge", "16g", 0.125, 0.125, 0.0408], ["I", "16g", 0.125, 0.125, 0.3789], ["I", "16g", 0.125, 0.125, 0.5479]], "relaxed_in": "r²SCAN+rVV10", "starting_structure": "a measured one from the Crystallography Open Database"}, "ground_state": {"method": "r²SCAN+rVV10", "program": "dft", "energy_above_hull_meV_per_atom": 0, "band_gap_eV": 0.29, "band_gap_with_spin_orbit_eV": 0.29, "magnetic_order": "none"}, "notes_on_the_results": {"notes": ["With 1% less and more volume (steps of 0.01 in ln V), and the shape and atoms relaxed, the pressure changes by +0.23 and −0.22 GPa, which is a bulk modulus of 22.2 GPa. Each 1% of volume changes a by 0.34%, b by 0.35% and c by 0.31%.", "The r²SCAN+rVV10 gap changes by −19 meV when squeezed and by +19 meV when stretched, so dE/d ln V is 1.87 eV and dE/dP is −84.3 meV per GPa.", "The least direct gap changes by −18 meV when squeezed and by +18 meV when stretched, so its dE/d ln V is 1.76 eV and its dE/dP is −79.2 meV per GPa.", "The remaining notes are on the crystal's structure and ground state.", "The ground state's band edges weren't searched for again with spin–orbit coupling, so its gap with that may be too wide.", "In r²SCAN+rVV10, a gap as narrow as this crystal's is often half the real one, or less."]}, "run_times": {"this_property": ["r²SCAN+rVV10 relaxation in a fixed cell, 6 runs (24 atoms, 48 k-points): from 23 s (1 step) to 70 s (3 steps) on 16 vCPUs (Intel Xeon), summing to 5.1 min.", "r²SCAN+rVV10 single point with band energies, 3 runs (24 atoms, 32 k-points, bands at 53 k-points): 61 to 69 s each on 16 vCPUs (Intel Xeon), summing to 3.2 min.", "Together these used 2.2 vCPU-hours."]}}